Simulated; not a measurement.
{"formula": "ScPd6Si4", "space_group": "P-6m2", "property": "electric field gradients and quadrupole couplings", "method": {"name": "r²SCAN", "program": "our DFT code", "known_error": "In our tests on 74 crystals, 83 quadrupole couplings of various elements lay typically 10% from the measured ones, and within 25% four times in five, though small ones can be far off."}, "notes": ["The gradients are for atoms at rest. Vzz is the tensor's principal value of largest size. A coupling is the size of eQVzz/h, for the isotope's tabulated quadrupole moment Q (Stone, IAEA, INDC(NDS)-0833, 2021). A site's number counts its element's sites in the structure's order."], "caution": "Some of these results are doubtful; see the notes after them.", "structure": {"cell": {"a": 7.139, "c": 3.723}, "sites": [["Sc", "1a", 0, 0, 0], ["Pd", "3j", 0.5345, 0.4655, 0], ["Pd", "3k", 0.1954, 0.8046, 0.5], ["Si", "1c", "1/3", "2/3", 0], ["Si", "3k", 0.8125, 0.1875, 0.5]], "relaxed_in": "r²SCAN", "starting_structure": "a calculated one from the Alexandria database"}, "values": {"sites": {"Sc": {"Vzz_1e21_V_per_m2": -2.52, "asymmetry": 0.0, "Vzz_axis": "along c", "isotope": "45Sc", "quadrupole_coupling_size_MHz": 13.4, "highest_NQR_line_MHz": 2.88}, "Pd1": {"Vzz_1e21_V_per_m2": 2.49, "asymmetry": 0.62, "isotope": "105Pd", "quadrupole_coupling_size_MHz": 39.8, "highest_NQR_line_MHz": 11.2}, "Pd2": {"Vzz_1e21_V_per_m2": -3.72, "asymmetry": 0.18, "isotope": "105Pd", "quadrupole_coupling_size_MHz": 59.3, "highest_NQR_line_MHz": 17.7}, "Si1": {"Vzz_1e21_V_per_m2": -0.86, "asymmetry": 0.0}, "Si2": {"Vzz_1e21_V_per_m2": 2.75, "asymmetry": 0.92}}}, "ground_state": {"method": "r²SCAN", "program": "our DFT code", "energy_above_hull_meV_per_atom": 1, "magnetic_order": "none"}, "notes_on_the_results": {"notes": ["The gradient at Pd1 and Pd2 is what is left of large parts that cancel. In our repeats of gradients over 0.3 × 10²¹ V/m² that passed our other checks, our DFT code's and VASP's sizes differed by over a quarter at 3 of 36 sites of Pd and 12 of 55 of Pt.", "At Pd1, Pd2, Si1 and Si2, a coarser mesh of k-points may change the gradient by up to a quarter, or by 0.04 × 10²¹ V/m² where it is small.", "Where the asymmetry is near 1, Vzz's sign and axis say little."]}, "run_times": {"this_property": ["Our DFT code, r²SCAN single point with electric field gradients, 2 runs (11 atoms): 27 s (637 k-points) and 38 s (1,377 k-points) on 4 vCPUs (AMD EPYC)."]}}